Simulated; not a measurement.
{"formula": "Rh3SnB", "space_group": "P4/mbm", "property": "plasma frequency and Fermi velocity", "method": {"name": "r²SCAN", "program": "The DFT code and BoltzTraP2 26.3.1", "known_error": "In our tests on 28 metals, its plasma frequencies missed the measured ones by 13% in the median and were mostly too high, most of all in the magnets Fe and FeSn, at 1.7 and 2.6 times the measured."}, "notes": ["BoltzTraP2 interpolated the bands from 360 irreducible k-points. The sums over the Fermi surface are at 300 K, without spin–orbit coupling. The plasma frequency is Drude's, unscreened. All electrons are taken to have one mean free path λ, which isn't calculated. Correlations that make electrons heavier are left out."], "caution": "Some of these results are doubtful; see the notes after them.", "values": {"plasma_frequency_eV": 1.23, "rms_fermi_velocity_1e5_m_per_s": 2.34, "resistivity_times_mean_free_path_1e-16_ohm_m2": 84.8, "lowest_plasma_frequency_eV": 1.03, "highest_plasma_frequency_eV": 1.32, "resistivity_times_mean_free_path_along_best_axis_1e-16_ohm_m2": 75.2, "resistivity_times_mean_free_path_along_worst_axis_1e-16_ohm_m2": 114}, "structure": {"cell": {"a": 5.722, "c": 4.249}, "sites": [["Rh", "2a", 0, 0, 0], ["Rh", "4h", 0.1914, 0.6914, 0.5], ["Sn", "2d", 0, 0.5, 0], ["B", "2b", 0, 0, 0.5]], "relaxed_in": "r²SCAN", "starting_structure": "a calculated one from the Open Quantum Materials Database"}, "ground_state": {"method": "r²SCAN", "program": "dft", "energy_above_hull_meV_per_atom": 0, "magnetic_order": "none"}, "notes_on_the_results": {"notes": ["The plasma frequency is 1.32 eV in the ab plane and 1.03 along c, with a root mean square of 1.23. On their own k-mesh, these sums have 0.15 states per eV and atom at the Fermi level.", "The resistivity times λ is 75.2 × 10⁻¹⁶ Ω m² in the ab plane and 114 along c, with a harmonic mean of 84.8.", "In this method it has few carriers, whose number rests on a slight overlap of the bands, so these figures are only rough."]}, "run_times": {"this_property": ["r²SCAN single point with band energies (10 atoms, 300 k-points, bands at 64 k-points): 15 s on 4 vCPUs (AMD EPYC).", "r²SCAN single point with band energies, 4 runs (10 atoms, 300 k-points): from 10 s (bands at 150 k-points) to 15 s (bands at 320 k-points) on 16 vCPUs (AMD EPYC), summing to 45 s.", "BoltzTraP2, band interpolation and Boltzmann transport, 3 runs (10 atoms, 6 bands): from 3 s (64 irreducible k-points) to 5 s (150 irreducible k-points) on 4 vCPUs (AMD EPYC), summing to 12 s.", "Together these used 14 vCPU-minutes."]}}